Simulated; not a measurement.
{"formula": "Sr2ZnIn4Ga3", "space_group": "P-4m2", "property": "Bader charges", "method": {"name": "r²SCAN, with Bader's analysis of the density", "program": "our DFT code", "known_error": "In our tests on over 100 crystals, our DFT code's and VASP's mean charges of an element differed by 0.01 e in the median, and by about 0.3 e at most, in perchlorates, where our DFT code's match a calculation with all the electrons."}, "notes": ["Sites are numbered by element in the order of the structure's list, and are given only where an element's atoms differ by 0.05 e or more.", "A Bader charge is not an oxidation state: in a salt it's usually smaller, and in an alloy it also counts how the atoms share the space.", "Our own script averages the atoms' charges, and gives any maximum of the density on a bond between two like atoms of a non-metal or metalloid to those atoms.", "Electrons between the atoms, as in an electride, count as an atom's unless the density has a maximum there."], "structure": {"cell": {"a": 4.622, "c": 11.526}, "sites": [["Sr", "2g", 0, 0.5, 0.2441], ["Zn", "1a", 0, 0, 0], ["In", "1c", 0.5, 0.5, 0.5], ["In", "1d", 0, 0, 0.5], ["In", "2g", 0, 0.5, 0.8702], ["Ga", "1b", 0.5, 0.5, 0], ["Ga", "2g", 0, 0.5, 0.6399]], "relaxed_in": "r²SCAN", "starting_structure": "a calculated one from the Alexandria database"}, "values": {"mean_charges_e": {"Sr": 1.39, "Zn": -0.23, "In": -0.27, "Ga": -0.5}, "charges_of_unlike_sites_e": {"In1": -0.13, "In2": -0.13, "In3": -0.4, "Ga1": -0.33, "Ga2": -0.58}, "mean_basin_volumes_Å3": {"Sr": 21.0, "Zn": 21.1, "In": 27.4, "Ga": 24.5}}, "ground_state": {"method": "r²SCAN", "program": "our DFT code", "energy_above_hull_meV_per_atom": 35, "magnetic_order": "none"}, "run_times": {"this_property": ["Our DFT code, r²SCAN single point with Bader charges (10 atoms, 384 k-points): 45 s on 4 vCPUs (AMD EPYC)."]}}